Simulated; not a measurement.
{"formula": "CaMg9Ni3", "space_group": "C2/m", "property": "relaxed structure and formation energy", "method": {"name": "r²SCAN", "program": "dft", "known_error": "On alloys and other crystals with few anions or none in our tests, it missed measured formation enthalpies by 0.05 eV per atom and volumes by 1.5% on average. Its competing phases and elements may have used any of our builds. Put on one zero, their energies agreed within 0.13 meV per atom in nine of ten, but about one magnetic run in fifty ended in another state."}, "notes": ["A learned potential took the relaxation's first steps, and DFT finished it. No distortion of lower symmetry was looked for, except any that an order of spins or orbitals brings, so the crystal may be unstable against one.", "The hull is built from a list of measured and predicted phases of these elements, in the same method. Most of those were relaxed by a learned potential and then loosely by DFT, which in a few left the potential's cell as it was.", "In our tests the cohesive energies of 22 transition metals missed by 0.4 eV per atom on average, and a compound carries its elements' errors in proportion.", "The states at the Fermi level are averaged over about 0.1 eV.", "A label such as Mg1 counts that element's sites, in the structure's order.", "The formation energy is relative to fcc Ca, hcp Mg and ferromagnetic fcc Ni.", "Our list of phases has no other structure of this formula, so none was compared."], "structure": {"cell": {"a": 5.439, "b": 13.902, "c": 7.06, "beta": 110.87}, "sites": [["Ca", "2a", 0, 0, 0], ["Mg", "2c", 0, 0, 0.5], ["Mg", "8j", 0.0855, 0.3858, 0.2158], ["Mg", "8j", 0.1521, 0.1796, 0.3207], ["Ni", "2d", 0, 0.5, 0.5], ["Ni", "4e", 0.25, 0.25, 0]], "relaxed_in": "r²SCAN", "before_relaxation": {"source": "a calculated one from the Alexandria database", "space_group": "C2/m", "cell": {"a": 5.479, "b": 14.089, "c": 7.02, "beta": 110.58}, "sites": [["Ca", "2a", 0, 0, 0], ["Mg", "2c", 0, 0, 0.5], ["Mg", "8j", 0.0844, 0.3859, 0.2178], ["Mg", "8j", 0.1472, 0.1795, 0.3204], ["Ni", "2d", 0, 0.5, 0.5], ["Ni", "4e", 0.25, 0.25, 0]]}}, "values": {"formation_energy_eV_per_atom": -0.05, "energy_above_hull_meV_per_atom": 66, "cohesive_energy_eV_per_atom": 2.47, "band_gap_eV": 0.0, "states_at_fermi_level_per_eV_per_atom": 0.49, "unenhanced_sommerfeld_coefficient_mJ_per_K2_per_mol_of_atoms": 1.16, "density_g_per_cm3": 2.9, "volume_Å3_per_atom": 19.18, "magnetic_order": "none", "dimensions_of_bonding": 3, "is_polar": false, "nearest_neighbours_Å": {"Mg–Ni": 2.69, "Ca–Mg": 3.27}, "neighbours": {"Ca": "14 Mg at 3.27 to 3.53 Å and 2 Ni at 3.61 Å", "Mg1": "2 Ni at 2.72 Å, 8 Mg (4 at 2.90 and 4 at 3.04 Å) and 2 Ca at 3.53 Å [icosahedron]", "Mg2": "3 Ni (1 at 2.69, 1 at 2.73 and 1 at 2.77 Å), 7 Mg at 2.85 to 3.20 Å and 2 Ca at 3.39 and 3.52 Å [distorted icosahedron]", "Mg3": "3 Ni (1 at 2.69, 1 at 2.71 and 1 at 3.12 Å), 9 Mg at 2.86 to 3.48 Å and 1 Ca at 3.27 Å", "Ni1": "10 Mg (2 at 2.72, 4 at 2.73 and 4 at 3.12 Å) and 2 Ca at 3.61 Å [distorted icosahedron]", "Ni2": "8 Mg (4 at 2.69, 2 at 2.71 and 2 at 2.77 Å) and 2 Ni at 2.72 Å"}, "lowest_mixture_of_other_formulas": [{"formula": "Mg2Ni", "space_group": "P6_222", "share_of_atoms": 0.692, "formation_energy_eV_per_atom": -0.123, "structure_is_from": "the Materials Project"}, {"formula": "CaMg2", "space_group": "P6_3/mmc", "share_of_atoms": 0.231, "formation_energy_eV_per_atom": -0.131, "structure_is_from": "the Materials Project"}, {"formula": "Mg", "share_of_atoms": 0.077}], "energy_above_that_mixture_meV_per_atom": 66}, "notes_on_the_results": {"notes": ["No lower state came from starting with parallel or opposed spins."]}, "run_times": {"relaxation_and_ground_state": ["The learned potential PET-OMat, first guess at the structure, which DFT may not use (13 atoms): 11 s on 4 vCPUs (AMD EPYC).", "r²SCAN single point, 3 runs (13 atoms): from 11 s (160 k-points, light settings) to 15 s (40 k-points, spin-polarised) on 4 vCPUs (AMD EPYC), summing to 39 s.", "r²SCAN single point, 9 runs: from 10 s (13 atoms, 160 k-points, spin-polarised, light settings) to 40 s (26 atoms, 80 k-points, spin-polarised, light settings) on 16 vCPUs (AMD EPYC), summing to 2.7 min.", "r²SCAN relaxation, 2 runs (13 atoms, 5 steps): 17 s (192 k-points) and 27 s (420 k-points) on 16 vCPUs (AMD EPYC).", "r²SCAN single point with band energies (13 atoms, 192 k-points, bands at 267 k-points): 16 s on 16 vCPUs (AMD EPYC).", "Together these used 62 vCPU-minutes."]}}